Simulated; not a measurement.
{"formula": "Sc5Co4Si10", "space_group": "P4/mbm", "property": "optical response and colour of a metal", "method": {"name": "r²SCAN", "program": "dft", "known_error": "In our tests on 21 metals, its reflectance near 633 nm missed the measured one by 4 percentage points in the median, but by 19 to 28 in copper, TiN and AuAl₂, and in an earlier test by 38 in VN."}, "notes": ["The spectrum is that of independent particles, without local fields or spin–orbit coupling. The free electrons' damping isn't calculated, but taken as 0.1 eV. The transitions between bands are smeared by 0.1 eV, and their lifetimes, which would smooth peaks and dips, are left out.", "A reflectance is a flat surface's at normal incidence, and the colour is that of its mirror reflection in daylight. They and ε are means over polarisations. The film is free-standing and has that mean ε, and the sunlight is AM1.5G. The sphere is far smaller than the wavelength, and a value for a range is a mean over photon energy.", "The lowest plasmon is taken as the first energy at which ε₁ rises through zero with an ε₂ under 2, or under 5 if that zero is sharp. The strongest peak of energy loss can lie far higher. Over 8 eV ε₁ often grazes zero, so the plasmon can be many eV wide, and another zero could have counted. Its energy hasn't been tested against measurement.", "The remaining notes are on the crystal's structure and ground state.", "r²SCAN puts the magnetic metals Cr, Fe and Co too low in energy beside many of their compounds, so one that has been made can seem unstable, most of all where that element is among its competing phases."], "structure": {"cell": {"a": 11.944, "c": 3.917}, "sites": [["Sc", "2a", 0, 0, 0], ["Sc", "4h", 0.1114, 0.6114, 0.5], ["Sc", "4h", 0.3233, 0.8233, 0.5], ["Co", "8i", 0.0251, 0.2455, 0], ["Si", "4g", 0.4314, 0.9314, 0], ["Si", "8i", 0.1558, 0.8015, 0], ["Si", "8j", 0.0009, 0.1652, 0.5]], "relaxed_in": "r²SCAN", "starting_structure": "a measured one from the Crystallography Open Database"}, "values": {"unscreened_plasma_energy_of_free_electrons_eV": 2.99, "least_unscreened_plasma_energy_over_polarisations_eV": 1.89, "polarisation_of_plasmon_and_onset": "along c", "lowest_plasmon_eV": 18.99, "interband_onset_eV": null, "reflectance_percent": {"450 nm": 47, "550 nm": 47, "633 nm": 51, "650 nm": 52}, "permittivity_at_633_nm": {"ε1": 2.0, "ε2": 19}, "interband_ε2": {"0.5 eV": 52, "0.75 eV": 29, "1 eV": 25, "1.25 eV": 24, "1.5 eV": 24, "2 eV": 19, "3 eV": 13, "5 eV": 11}, "colour_CIELAB": {"L*": 75, "a*": 2, "b*": 1, "C*": 3}, "sunlight_absorbed_by_an_opaque_piece_percent": 47, "daylight_through_a_10_nm_film_percent": 26, "width_of_hyperbolic_range_eV": 0.0, "absorption_of_a_small_sphere_in_water_um2_per_um3": {"400 to 700 nm": 14, "700 to 1350 nm": 5.4}, "mean_interband_ε2_from_800_to_2500_nm": 28}, "ground_state": {"method": "r²SCAN", "program": "dft", "energy_above_hull_meV_per_atom": 11, "magnetic_order": "none"}, "notes_on_the_results": {"notes": ["The free electrons' plasma energy is 2.99 eV (1.9 across c and 4.4 along c). The plasmon is given for light polarised along c, where the crystal conducts best. That polarisation's ε₁ first rises through zero at 1.36 eV, but with an ε₂ of 14 that is too damped to count as a plasmon. The lowest zero that is sharp, or has little loss, is the plasmon at 18.99 eV.", "For light polarised along c, the ε₂ of the transitions between bands is already over 1 at 0.3 eV, the lowest energy that is looked at, so no onset is given. A clear window, in which it stays under 1 just above the plasmon, is looked for only where the plasmon lies under 5 eV.", "At 633 nm, depending on the polarisation, it reflects 54% across c and 46% along c, a contrast of 8 points.", "The absorption of a small sphere of it in water has no strong, clear peak between 0.5 and 5 eV, but rises to 42 μm² per μm³ by 5 eV. The sphere's plasmon needs ε₁ near −3.5 and a small ε₂.", "From 0.63 eV to 1.36 eV, ε₁ is negative for one polarisation and positive for another, and that is the widest of several such stretches. But to count as hyperbolic it has to be larger in size than ε₂ in both, and no such range is 0.05 eV wide. Within that stretch it comes nearest at 1.10 eV, where ε is 12 + 28i across c and −7.5 + 18i along c."]}, "run_times": {"this_property": ["r²SCAN single point with independent-particle optics (38 atoms, 108 k-points, 260 empty bands): 46 min on 16 vCPUs (AMD EPYC)."]}}